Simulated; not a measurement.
{"formula": "NaNdP2S6", "space_group": "P-1", "property": "refractive index and optical absorption", "method": {"name": "r²SCAN by independent particles, moved to HSE06's gap, without excitons, local fields, phonons or spin–orbit coupling", "program": "our DFT code", "known_error": "We have no test with 4f electrons held in the core, and in our tests on 54 other crystals with direct gaps over 1.2 eV, it missed the refractive index measured below the gap by 3% on average."}, "notes": ["Local fields, which are strong in a molecule or a molecular ion, would lower the index most along its bonds, and can halve the birefringence. The 4f electrons of Nd are held in the core, so every transition from or to them is missing, and the real crystal can absorb light below these onsets.", "The onsets share the error of HSE06's gap. In our tests on six semiconductors with 4f electrons in the core, HSE06's gap was narrower than the measured one, mostly an edge of absorption, by 0.35 eV on average and by up to 0.6.", "Coordinates of k are in the reciprocal axes of the conventional cell.", "The remaining notes are on the crystal's structure and ground state.", "Nd is calculated as trivalent, with its 4f electrons held in the core, so their moment and levels are left out. Its PAW file is pslibrary's, regenerated with an added f projector that was set by agreement with VASP.", "The gap in r²SCAN is usually too narrow, but the 4f levels that are left out, above all Pr's and Tb's, can really lie inside a wide gap, and make the real one narrower still."], "structure": {"cell": {"a": 7.029, "b": 7.283, "c": 9.271, "alpha": 87.36, "beta": 87.34, "gamma": 87.42}, "sites": [["Na", "2i", 0.0241, 0.0967, 0.2235], ["Nd", "2i", 0.4821, 0.616, 0.2492], ["P", "2i", 0.143, 0.5398, 0.532], ["P", "2i", 0.4358, 0.8934, 0.9366], ["S", "2i", 0.1312, 0.5367, 0.7503], ["S", "2i", 0.1908, 0.7867, 0.4348], ["S", "2i", 0.2082, 0.8056, 0.0585], ["S", "2i", 0.3286, 0.3375, 0.4592], ["S", "2i", 0.356, 0.3119, 0.0621], ["S", "2i", 0.3765, 0.0112, 0.7429]], "relaxed_in": "r²SCAN", "starting_structure": "a guess, made by putting other elements into another crystal's structure, and relaxing or resizing it with learned potentials"}, "values": {"refractive_index_at_long_wavelengths": 2.27, "electronic_permittivity": 5.13, "refractive_index_at_589_nm": 2.37, "refractive_index_at_589_nm_by_polarisation": {"at 46° from b": 2.26, "at 36° from a": 2.35, "at 36° from c": 2.47}, "birefringence_at_long_wavelengths": 0.189, "birefringence_at_589_nm": 0.209, "abbe_number": 17, "onset_of_direct_absorption_at_1_per_μm_eV": 3.72, "onset_above_band_gap_eV": 0.14, "onset_of_direct_absorption_at_10_per_μm_eV": 4.18, "direct_absorption_at_589_nm_per_μm": 0, "efficiency_of_an_ideal_solar_cell_0.5_μm_thick_by_direct_absorption_percent": 0.5}, "ground_state": {"method": "r²SCAN", "program": "our DFT code", "energy_above_hull_meV_per_atom": 0, "magnetic_order_without_4f_moments": "none"}, "notes_on_the_results": {"notes": ["Every transition is moved up by 0.63 eV, which makes the least direct gap 3.59 eV, as in HSE06. That is also its band gap, to within 0.02 eV.", "The transition across r²SCAN's least direct gap, at the zone-boundary point k = (0.5, 0, 0.5), is weak: its Kane energy 2|p|²/m is 0.17 eV, as a mean over polarisations. The first transition at that point whose mean Kane energy is 1 eV or more lies 1.06 eV higher.", "Some polarisation reaches 1 per μm at 3.65 eV, and at 3.94 eV all of them do, a spread of 0.29 eV. The first polarisation lies at 20° from a and the last at 38° from b, 79° apart.", "Up to 11 eV, the mean ε₂, smoothed by 0.1 eV, has peaks of 8.0 at 6.1 eV and 6.2 at 8.8 eV."]}, "run_times": {"this_property": ["Our DFT code, HSE06 single point with band energies (20 atoms, 24 k-points, bands at 4 k-points): 3.3 min on 32 vCPUs (Intel Xeon).", "Our DFT code, r²SCAN single point with independent-particle optics (20 atoms, 36 k-points, 18-point k-mesh for the optics, 164 bands, k·p interpolation between the k-points): 31 s on 16 vCPUs (Intel Xeon).", "Our DFT code, r²SCAN single point with independent-particle optics (20 atoms, 36 k-points, 1 k-point for the optics, 49 empty bands): 16 s on 16 vCPUs (Intel Xeon).", "Together these used 2.0 vCPU-hours."]}}